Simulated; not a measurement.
{"formula": "Pu3CSb", "space_group": "Pm-3m", "property": "orbital make-up of the electronic states", "method": {"name": "r²SCAN, with Löwdin's projections of the states", "program": "our DFT code", "known_error": "In our tests on 61 crystals, our DFT code and VASP agreed within 0.05 eV on a centre and 1 point on a share nine times in ten, but another choice of orbitals often changes a share by 10 to 60% of itself, and typically moves a centre by 0.1 eV, or by 0.3 for an early metal's d and 0.7 for a metal's p."}, "notes": ["Our DFT code projects the states on free atoms' orbitals, made orthogonal by Löwdin's method, and our own script averages over energy, so counts and shares are approximate.", "A shell's centre is the mean energy of the middle 80% of its filled states, over all its element's atoms, and its marks are the means around their 10% and 90% points. Its count includes its share of the bonds, so a formally empty shell has one too.", "Energies are from the Fermi level, and states are counted down to −12 eV, or −17 for Pu 6d, C 2p, Sb 5s and Sb 5p. A shell may have gaps between its marks, so its centre is a mean and needn't be a level. Weight in a distant band can pull a mark far out, and the centre too.", "In reality the 5f states of Pu are much changed by spin–orbit coupling and by correlation, which are left out, so their figures are only a rough guide.", "Densities of states are of both spins, and are converged to about 5%, except beside narrow peaks and in dips. Those at the Fermi level are averaged over about 0.1 eV, so beside a steep edge they take in its tail.", "The rest of the states lies in shells that aren't named, such as most elements' outer s, or in no orbital, as between the atoms. Most metals' empty p shells aren't projected on, so their neighbours' counts and shares take in part of that weight.", "The d shell of Pu is wide enough to take in part of the neighbours' states, so its weight in the filled states and at the Fermi level can be too high.", "These states are calculated without spin–orbit coupling, which would split Sb 5p.", "The remaining notes are on the crystal's structure and ground state.", "A partly filled 5f shell has several states in r²SCAN, and a calculation can end in one that is up to 0.1 eV per atom above the lowest, with another gap and another ranking of the magnetic orders. In our tests, r²SCAN's volumes for metals with moments on plutonium ran from 6% too small to 10% too large.", "The ground state's moments on plutonium are the spins alone, without the orbital moments that spin–orbit coupling brings. The real moments on plutonium, and their order, may be quite different, and in many such metals they vanish.", "DFT can miss strong correlation in the 5f bands of plutonium, so the real states at the Fermi level may be quite different.", "r²SCAN can give a metal moments that are too large, or that the real one lacks, and can choose the wrong order."], "caution": "The crystal's structure or ground state is in some doubt; see the notes after the results.", "values": {"filled_shells": {"Pu 6d": {"electrons_per_atom": 2.1, "centre_eV": null, "lower_mark_eV": null, "upper_mark_eV": -1.0}, "Pu 5f": {"electrons_per_atom": 5.4, "centre_eV": -1.18, "lower_mark_eV": -2.1, "upper_mark_eV": -0.4}, "C 2p": {"electrons_per_atom": 2.9, "centre_eV": -2.7, "lower_mark_eV": -4.2, "upper_mark_eV": -1.2}, "Sb 5s": {"electrons_per_atom": 1.3, "centre_eV": -9.82, "lower_mark_eV": -10.1, "upper_mark_eV": -9.1}, "Sb 5p": {"electrons_per_atom": 3.3, "centre_eV": -3.12, "lower_mark_eV": -4.3, "upper_mark_eV": -2.3}}, "states_at_the_fermi_level_per_eV_per_atom": 1.94, "mean_states_per_eV_per_atom_in_ranges_from_the_fermi_level": {"−1.5 to 0 eV": 1.93, "−0.3 to 0 eV": 1.2, "0 to 0.3 eV": 1.53, "0 to 1.5 eV": 1.39}, "shares_at_the_fermi_level_percent": {"Pu 5f": 85, "Pu 6d": 10, "Sb 5p": 3, "C 2p": 1, "Sb 5s": 1, "the rest": 2}, "states_at_the_fermi_level_per_eV_per_atom_of_its_element": {"Pu 6d": 0.33, "Pu 5f": 2.74, "C 2p": 0.052, "Sb 5s": 0.05, "Sb 5p": 0.25}}, "structure": {"cell": {"a": 4.924}, "sites": [["Pu", "3c", 0, 0.5, 0.5], ["C", "1b", 0.5, 0.5, 0.5], ["Sb", "1a", 0, 0, 0]], "relaxed_in": "r²SCAN", "starting_structure": "a calculated one from the Open Quantum Materials Database"}, "ground_state": {"method": "r²SCAN", "program": "our DFT code", "energy_above_hull_meV_per_atom": 0, "magnetic_order": "ferromagnetic"}, "notes_on_the_results": {"notes": ["Part of Pu 6d lies far down, among the s bands, which pull its lower mark down to −9.2 eV, and can pull its centre too, which comes out at −3.25 eV, so neither is given as a value.", "Within 1.5 eV of the Fermi level the density of states, per eV and atom and averaged over about 0.1 eV, is highest (4.80) at −1.15 eV. It stays above half of that from −1.38 to −0.98 eV. Within 1.5 eV of the Fermi level it is lowest (0.15) at −0.45 eV.", "The remaining notes are on the crystal's structure and ground state.", "Spin–orbit coupling takes the ground state's density of states at the Fermi level from 1.94 to 1.07 per eV per atom. So large a change may come from a sharp peak, and is then unreliable."]}, "run_times": {"this_property": ["Our DFT code, r²SCAN single point with density of states (5 atoms, 7×7×7 k-mesh, 13×13×13 k-mesh for the density of states, spin-polarised): 33 s on 4 vCPUs (Intel Xeon)."]}}